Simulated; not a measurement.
{"formula": "Ca4Cu5O10", "space_group": "Cmme", "property": "refractive index and optical absorption", "method": {"name": "r²SCAN by independent particles, moved to HSE06's gap, without excitons, local fields, phonons or spin–orbit coupling", "program": "dft", "known_error": "We have no test on magnets, and in our tests on 54 other crystals with direct gaps over 1.2 eV, it missed the refractive index measured below the gap by 3% on average."}, "notes": ["HSE06 can hold up moments and open a false gap in a compound of more than divalent copper that is really a metal.", "The onsets share the error of HSE06's gap. In our tests on nine magnetic oxides of copper, HSE06's gap was always wider than the measured one, by 1.4 eV on average.", "The remaining notes are on the crystal's structure and ground state.", "r²SCAN can choose the wrong magnetic order, or give one to a crystal that really has none."], "caution": "Some of these results are doubtful; see the notes after them.", "structure": {"cell": {"a": 10.612, "b": 13.743, "c": 6.362}, "sites": [["Ca", "4a", 0.25, 0, 0], ["Ca", "4e", 0.25, 0.25, 0], ["Ca", "8k", 0.25, 0.127, 0.5], ["Cu", "4g", 0, 0.25, 0.2065], ["Cu", "8m", 0, 0.0506, 0.2368], ["Cu", "8m", 0, 0.1517, 0.7157], ["O", "8n", 0.1295, 0.25, 0.6849], ["O", "16o", 0.1174, 0.0446, 0.7289], ["O", "16o", 0.1222, 0.1437, 0.1957]], "relaxed_in": "r²SCAN", "starting_structure": "a calculated one from the Materials Project"}, "values": {"refractive_index_at_long_wavelengths": 2.33, "electronic_permittivity": 5.44, "refractive_index_at_589_nm": 2.43, "refractive_index_at_589_nm_by_polarisation": {"along a": 2.5, "along b": 2.87, "along c": 1.86}, "birefringence_at_long_wavelengths": 0.835, "birefringence_at_589_nm": 1.005, "abbe_number": null, "onset_of_direct_absorption_at_1_per_μm_eV": 1.89, "onset_above_band_gap_eV": 0.06, "onset_of_direct_absorption_at_10_per_μm_eV": 1.92, "direct_absorption_at_589_nm_per_μm": 14, "efficiency_of_an_ideal_solar_cell_0.5_μm_thick_by_direct_absorption_percent": 24.1}, "ground_state": {"method": "r²SCAN", "program": "dft", "energy_above_hull_meV_per_atom": 5, "magnetic_order": "antiferromagnetic", "kind_of_order_is_decided_in_this_method": false}, "notes_on_the_results": {"notes": ["Every transition is moved up by 1.54 eV, which makes the least direct gap 1.88 eV, as in HSE06. The band gap in HSE06 is 1.83 eV, and without phonons nothing is absorbed between the two.", "The transition across r²SCAN's least direct gap is forbidden or nearly so: its Kane energy 2|p|²/m is under 0.01 eV. No transition at that point up to 3.0 eV higher has a mean Kane energy of 1 eV. But absorption is strong just above that gap, so the transition across the least direct gap doesn't describe the edge.", "The polarisations' onsets lie close together: their spread, from where one reaches 1 per μm to where all do, is 0.05 eV.", "Up to 9 eV, the mean ε₂, smoothed by 0.1 eV, has 5 peaks, of which the lowest in energy and the most prominent are 5.7 at 2.3 eV, 4.3 at 5.1 eV, 2.5 at 6.4 eV and 3.9 at 7.5 eV.", "Light of 589 nm lies above the direct gap, so the index there is the real part of a complex one, which we haven't tested and which can change fast with the wavelength. The mean index doesn't rise from 656 nm to 486, where it is 3.41 and 2.21, so it has no Abbe number.", "Sunlight (AM1.5G) offers 18.9 mA/cm² above the band gap of 1.83 eV, of which a film 500 nm thick on a mirror, with no reflection at its front, absorbs 17.2 by direct transitions. With only the radiative loss of a perfect absorber with that gap, a film's efficiency would be 24.1%. That is as uncertain as the absorption near the edge.", "The shift exceeds the gap that it corrects, so the strength of the absorption near the edge is uncertain. Where that absorption is strong, the index is uncertain too, even at long wavelengths. In a magnet one shift for all transitions is crude, and those within an ion's own shell, which colour many such crystals, are missing.", "The remaining notes are on the crystal's structure and ground state.", "The crystal's relaxation began in space group Cmce with 38 atoms in the primitive cell, and didn't keep that symmetry.", "Against the structure on which the magnetic orders were first compared, the lowest one's relaxation shifts atoms by up to 0.17 Å.", "Without a U, the gap in r²SCAN of a compound with moments on an open d shell can be several times too narrow."]}, "run_times": {"this_property": ["HSE06 single point with band energies (76 atoms, 4 k-points, bands at 1 k-point, spin-polarised): 58 s on 32 vCPUs (AMD EPYC).", "r²SCAN single point with independent-particle optics (76 atoms, 96 k-points, 48-point k-mesh for the optics, 677 bands, k·p interpolation between the k-points, spin-polarised): 8.8 min on 16 vCPUs (AMD EPYC).", "r²SCAN single point with independent-particle optics (76 atoms, 96 k-points, 1 k-point for the optics, 165 empty bands, spin-polarised): 5.4 min on 16 vCPUs (AMD EPYC).", "Together these used 4.3 vCPU-hours."]}}